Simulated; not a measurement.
{"formula": "La3BiO7", "space_group": "Cmcm", "property": "spin–orbit splittings at the band edges", "method": {"name": "r²SCAN with spin–orbit coupling", "program": "dft", "known_error": "In our tests on 11 semiconductors with no atom heavier than tellurium, r²SCAN's split-off energies were typically 5% under the measured ones (in Carrier and Wei, arXiv:cond-mat/0403409), while its gaps are usually too narrow, and its spin splittings have had only one test against measurement (Sakano et al., arXiv:1205.3005)."}, "notes": ["The bands, and so the gap, were made self-consistent with spin–orbit coupling, with no atom moved.", "The crystal has an inversion, which with time reversal keeps every level twofold, so no band's spins are split.", "Coordinates of k are in the reciprocal axes of the conventional cell.", "The remaining notes are on the crystal's structure and ground state.", "The gap in r²SCAN is typically 20 to 30% too narrow, by our tests."], "values": {"r²SCAN_gap_without_the_coupling_eV": 1.91, "r²SCAN_gap_with_the_coupling_eV": 1.94, "valence_top_at": "zone-boundary point k = (1, 0, 0)", "conduction_bottom_at": "Γ", "valence_spin_splitting_meV": 0, "valence_spin_splitting_coefficient_α_eV_Å": 0, "conduction_spin_splitting_meV": 0, "conduction_spin_splitting_coefficient_α_eV_Å": 0}, "structure": {"cell": {"a": 11.244, "b": 7.741, "c": 7.941}, "sites": [["La", "4a", 0, 0, 0], ["La", "8g", 0.229, 0.2903, 0.25], ["Bi", "4b", 0, 0.5, 0], ["O", "4c", 0, 0.4086, 0.25], ["O", "8g", 0.1312, 0.021, 0.25], ["O", "16h", 0.1284, 0.3075, 0.535]], "relaxed_in": "r²SCAN", "starting_structure": "a guess, made by putting other elements into another crystal's structure, and relaxing or resizing it with learned potentials"}, "ground_state": {"method": "r²SCAN", "program": "dft", "energy_above_hull_meV_per_atom": 10, "magnetic_order": "none"}, "notes_on_the_results": {"notes": ["Without the coupling, neither edge is a threefold level that lies clear of the other bands, so no split-off energy is given.", "The remaining notes are on the crystal's structure and ground state.", "The crystal lies 10 meV per atom above another structure of this formula, one from Alexandria in space group Cmcm too but with its atoms arranged differently."]}, "run_times": {"this_property": ["r²SCAN+SOC single point with band energies (22 atoms, 36 k-points, with a search for the band edges over many further k-points): 20 s on 16 vCPUs (AMD EPYC)."]}}